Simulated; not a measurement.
{"film": "amorphous In–Ga–Zn oxide (In:Ga:Zn = 1:1:4)", "defect": "an oxygen vacancy", "method": "Plane-wave PAW DFT in VASP 6.6.1, with the potentials In_d, Ga_d_GW, Zn, O and H, at 450 eV, in a periodic amorphous cell of about 72 metal atoms, made self-consistent at the one k-point (¼, ¼, ¼). Each run begins with a rough one in PBEsol, which in a charged cell gives a BRMIX warning, as it starts from neutral atoms. Every run is a single point at a structure that r²SCAN relaxed in our DFT code, in a cell that a learned potential had quenched. A defect's structure is a minimum from a search about one site. It needn't be the lowest there, nor its charge the stable one. The cell has one defect for about 100 O, and a uniform background cancels any charge. Its O are matched to the perfect film's by the least movement, which also names any vacant site, and a distance from the defect is from the nearest of that site and its H. r²SCAN and LAK are meta-GGAs, and HSE06 is a screened hybrid. A quadrupole coupling, as NMR sees it, is C_Q = eQV_zz/h, where V_zz is the largest principal value in size of the electric field gradient at the nucleus, with the atoms at rest and no spin. η is that tensor's asymmetry, from 0 to 1, and near 1 the sign of C_Q means little. Q is 2.85783 for ²H, −25.58 for ¹⁷O, 772 for ¹¹⁵In, 107 for ⁷¹Ga and 122 for ⁶⁷Zn, in mb (Pyykkö, Mol. Phys. 116, 1328, 2018), the last good to 8%. The cores are frozen, so their polarisation is left out. The atoms described are any H, any hydroxyl's O, the nearest metal to any H on metal and, where electrons are trapped, the nearby metal or pair of metals whose spheres gain most s electrons in r²SCAN. Beside an H, those must also match the metals that hold the electrons in our DFT code. If that leaves no O or no metal, the most changed one is added, which is that within 4 Å whose 1s level the defect moves most, up or down. In, Ga and Zn count as bonded to O within 2.65, 2.35 and 2.5 Å, and to H within 2.45, 2.2 and 2.25, and H to O within 1.3.", "film's_making": "The film is modelled by 6 cubic, periodic and stoichiometric cells of 156 atoms, with no surface and no hydrogen of their own. A learned potential cooled each from a melt, at 10 K/ps from 1,900 to 700 K, at no pressure. 2 more of this film's cells were dropped for beginning to crystallise. r²SCAN relaxed the cells to zero pressure, though a cube keeps a shear stress of about 1 GPa, and aged them: it put a vacancy (neutral, and +2) or a proton at each O, or a hydride beside each metal atom, relaxed, undid that and relaxed again, and kept any form that was over 0.04 eV lower with no O–O or metal–metal bond. A wider search can still find lower ones. A sputtered or ALD film isn't made so, and its structure may differ.", "known_errors": "Against PySCF's r²SCAN with all electrons in 11 small molecules, the gradients at In, Ga and Zn were on average 10 to 12% too small with the usual potentials, and 2 to 4% with semicore ones, which free the next s and p shells. With either they were about 4% too small at O, and 3% too large at H. In four cells of amorphous InGaZnO₄, semicore potentials raised In's by 10%, Ga's by 9% and Zn's by 4%. No value here is corrected for that. In five defects' cells with the usual potentials, a cutoff of 600 eV or four k-points moved an element's in r²SCAN by under 1% on average. No larger cell was tried, and no second code has repeated a film.", "lab_check": "Against seven measured couplings of Zn, Ga and O in crystalline oxides and hydroxides, r²SCAN's median miss was 20%, which misses our bar of 15%, LAK's 20% and HSE06's 18%. r²SCAN's were 20 to 26% too small at three Ga, 43% at the one Zn, and up to 17% too large at three O. With semicore potentials, which we tried afterwards, its median miss was 18%. We found none at In or H, or in a film.", "series": "Quadrupole couplings: oxygen vacancies in amorphous In–Ga–Zn oxide (In:Ga:Zn = 1:1:4)", "cell": {"name": "cell 1, site 103", "atoms_with_no_defect": "In12 Ga12 Zn48 O84", "side_Å": 12.49, "film's_density_g/cm³": 5.7}, "charge": "0", "metals_about_the_vacant_site_in_the_perfect_film": "Zn4", "atoms_within_4_Å_of_the_defect_or_described_below,_by_their_numbers_in_this_cell,_xyz_in_Å": "the vacant site: 0.00 0.00 0.00; Zn 56: 0.04 -0.25 -1.69; Zn 62: -1.62 0.81 0.23; Zn 69: 0.68 1.87 -0.24; Zn 38: -0.05 -2.08 0.42; Zn 36: 2.49 0.25 1.22; O 119: 1.95 -1.74 1.15; O 95: -1.15 2.75 -0.32; O 148: 1.72 2.08 1.41; O 106: -1.32 -1.52 -2.38; O 118: -0.15 1.40 -2.78; O 122: -2.43 0.49 1.97; O 81: -3.02 0.46 -1.08; O 152: 1.64 -1.12 -2.57; O 138: -2.16 -2.45 -0.13; In 11: -1.26 -0.75 3.10; O 91: -0.64 -2.59 2.27; Ga 12: -2.92 -1.31 -1.44; O 98: 2.18 2.45 -1.30; O 86: 0.59 -3.52 -0.81; O 128: 0.31 0.49 3.63; Zn 68: 3.31 -0.40 -1.94; Zn 29: 0.69 2.28 3.08; O 151: 3.96 0.41 -0.20", "about_this_form": ["In r²SCAN this form's highest filled level lies 0.3 to 0.7 eV under the conduction edge. "], "nuclei": [{"nucleus": "¹⁷O of atom 119", "is": "the most changed O within 4 Å", "neighbours_(and_how_many_O_each_metal_has)": "Zn at 1.89 Å (3 O), Zn at 2.05 Å (5 O), Zn at 2.06 Å (4 O), Zn at 2.15 Å (4 O)", "from_the_defect_Å": 2.86, "in_the_perfect_film": "Zn at 1.87 Å (3 O), Zn at 2.02 Å (5 O), Zn at 2.06 Å (4 O), Zn at 2.14 Å (5 O)", "moved_from_there_Å": 0.12, "in_the_perfect_film_in_r²SCAN": {"C_Q_MHz": -3.26, "η": 0.99}, "C_Q_MHz": {"r²SCAN": -3.24, "LAK": -3.16, "HSE06": -3.31}, "η": {"r²SCAN": 0.84, "LAK": 0.82, "HSE06": 0.85}}, {"nucleus": "⁶⁷Zn of atom 56", "is": "a metal with a share of the trapped electrons", "neighbours": "O at 1.99, 1.99 and 2.01 Å; nearest metal Zn at 2.64 Å", "from_the_defect_Å": 1.71, "in_the_perfect_film": "O at 1.95, 1.96, 1.97 and 1.99 Å; nearest metal Zn at 2.93 Å", "moved_from_there_Å": 0.28, "s_electrons_gained_in_r²SCAN": 0.05, "in_the_perfect_film_in_r²SCAN": {"C_Q_MHz": -5.1, "η": 0.96}, "C_Q_MHz": {"r²SCAN": -5.5, "LAK": -5.3, "HSE06": -5.3}, "η": {"r²SCAN": 0.77, "LAK": 0.85, "HSE06": 0.86}}], "other_atoms_within_4_Å": {"columns": "the atom (and its neighbours), its distance from the defect in Å, C_Q in MHz in the perfect film in r²SCAN, the same here in r²SCAN, LAK and HSE06, and η here in r²SCAN", "rows": ["Zn 62 (3 O, was 4 O) 1.82 15.3 18.0 17.7 17.9 0.43", "Zn 69 (3 O, was 4 O) 2.00 20.1 22.7 22.5 22.5 0.51", "Zn 38 (4 O, was 5 O) 2.12 8.1 15.1 14.8 14.9 0.76", "Zn 36 (4 O) 2.79 16.3 16.3 16.6 16.4 0.52", "O 95 (In2Zn2) 3.00 2.13 3.07 2.82 3.27 0.24", "O 148 (InZn3) 3.04 -3.47 -3.81 -3.66 -3.92 0.30", "O 106 (GaZn3) 3.12 2.16 2.13 1.94 2.21 0.30", "O 118 (InZn3) 3.12 -3.16 -2.91 -2.76 -3.10 0.65", "O 122 (In2Zn) 3.16 2.97 3.43 3.14 3.64 0.35", "O 81 (GaZn2) 3.23 3.51 3.97 3.71 4.13 0.38", "O 152 (Zn4) 3.24 -0.96 -1.48 -1.42 -1.46 0.20", "O 138 (GaZn3) 3.27 2.67 2.52 2.39 2.64 0.23", "In 11 (4 O) 3.43 -143 -172 -169 -183 0.54", "O 91 (InZn3) 3.50 -3.43 -3.29 -3.12 -3.44 0.72", "Ga 12 (4 O) 3.51 15.8 17.0 17.0 17.8 0.70", "O 98 (GaZn3) 3.53 1.69 1.77 1.78 1.80 0.52", "O 86 (InZn3) 3.66 -1.81 -1.85 -1.79 -1.94 0.92", "O 128 (InGaZn) 3.67 4.23 4.20 -3.80 4.46 0.94", "Zn 68 (4 O) 3.86 21.4 21.5 21.8 21.9 0.85", "Zn 29 (4 O) 3.90 14.6 13.9 14.2 14.3 0.94", "O 151 (GaZn3) 3.99 -1.35 -1.31 -1.24 -1.42 0.57"]}, "run_times": ["r²SCAN ground state, with core levels and field gradients, in VASP, 2 runs (155 to 156 atoms): 558 to 739 s each on 16 vCPUs (AMD EPYC, Intel Xeon).", "LAK ground state, with core levels and field gradients, in VASP (155 atoms): 803 s on 16 vCPUs (AMD EPYC).", "HSE06 ground state, with core levels and field gradients, in VASP (155 atoms): 2,437 s on 16 vCPUs (Intel Xeon)."]}